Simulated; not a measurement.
{"formula": "Ba3Fe2Sn7", "space_group": "Cmmm", "property": "Bader charges", "method": {"name": "r²SCAN, with Bader's analysis of the density", "program": "our DFT code", "known_error": "In our tests on over 100 crystals, our DFT code's and VASP's mean charges of an element differed by 0.01 e in the median, and by about 0.3 e at most, in perchlorates, where our DFT code's match a calculation with all the electrons."}, "notes": ["Sites are numbered by element in the order of the structure's list, and are given only where an element's atoms differ by 0.05 e or more.", "A Bader charge is not an oxidation state: in a salt it's usually smaller, and in an alloy it also counts how the atoms share the space.", "Our own script averages the atoms' charges, and gives any maximum of the density on a bond between two like atoms of a non-metal or metalloid to those atoms.", "Electrons between the atoms, as in an electride, count as an atom's unless the density has a maximum there.", "The values leave out spin–orbit coupling.", "The remaining notes are on the crystal's structure and ground state.", "r²SCAN puts the magnetic metals Cr, Fe and Co too low in energy beside many of their compounds, so one that has been made can seem unstable, most of all where that element is among its competing phases. r²SCAN puts grey tin, the reference for Sn, about 0.1 eV per atom too far below white tin, the metal (against the real difference in Mehl et al., arXiv:2010.07168). So a metal's formation energy can be about 0.1 eV too high for each Sn atom, as our fit to measured intermetallics also finds, with a wide scatter. That changes its energy above the hull only where elemental Sn is a competing phase.", "r²SCAN can give a metal moments that are too large, or that the real one lacks, and can choose the wrong order."], "caution": "The crystal's structure or ground state is in some doubt; see the notes after the results.", "values": {"mean_charges_e": {"Ba": 1.19, "Fe": -0.01, "Sn": -0.51}, "charges_of_unlike_sites_e": {"Ba1": 1.11, "Ba2": 1.23, "Sn1": -0.28, "Sn2": -0.79, "Sn3": -0.44, "Sn4": -0.4}, "mean_basin_volumes_Å3": {"Ba": 27.3, "Fe": 18.0, "Sn": 32.7}}, "structure": {"cell": {"a": 4.828, "b": 28.832, "c": 4.983}, "sites": [["Ba", "2a", 0, 0, 0], ["Ba", "4j", 0, 0.3159, 0.5], ["Fe", "4i", 0, 0.1268, 0], ["Sn", "2c", 0.5, 0, 0.5], ["Sn", "4i", 0, 0.2196, 0], ["Sn", "4i", 0, 0.411, 0], ["Sn", "4j", 0, 0.0875, 0.5]], "relaxed_in": "r²SCAN", "starting_structure": "a guess, made by putting other elements into a known structure and scaling its cell"}, "ground_state": {"method": "r²SCAN", "program": "our DFT code", "energy_above_hull_meV_per_atom": 192, "magnetic_order": "antiferromagnetic"}, "notes_on_the_results": {"notes": ["The remaining notes are on the crystal's structure and ground state.", "In its magnetic order, a distortion strains the crystal by up to 0.3% and shifts atoms by up to 0.04 Å, which is averaged out in the structure that is given."]}, "run_times": {"this_property": ["Our DFT code, r²SCAN single point with Bader charges (24 atoms, 140 k-points, spin-polarised): 1.7 min on 16 vCPUs (AMD EPYC)."]}}